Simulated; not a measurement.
{"formula": "SrMgF4", "space_group": "P2_1", "property": "relaxed structure and ground state", "method": {"name": "PBE", "program": "VASP 6.6.1", "in_general": "The crystal is relaxed with density functional theory in VASP, a plane-wave PAW code, using PBE, a GGA functional, with spin. DFT starts from a learned potential's guess (PET-MAD or PET-OMat) where that lies near the starting structure, and from the starting structure too where the guess goes far. A few collinear magnetic orders are tried wherever a moment survives, and the relaxation keeps the starting symmetry unless such an order lowers it. All this is at 0 K, for perfectly ordered crystals, without zero-point energy, spin–orbit coupling, a Hubbard U or long-range dispersion forces. VASP gives the energies, forces and stresses, and our own optimiser moves the atoms and the cell, with the stress corrected for the finite cutoff."}, "structure": {"cell": {"a": 7.666, "b": 17.085, "c": 7.894, "beta": 104.85}, "sites": [["Sr", "2a", 0.1571, 0, 0.1625], ["Sr", "2a", 0.1428, 0.6699, 0.6599], ["Sr", "2a", 0.166, 0.3352, 0.6657], ["Sr", "2a", 0.1859, 0.6819, 0.1684], ["Sr", "2a", 0.2044, 0.0169, 0.6807], ["Sr", "2a", 0.2258, 0.3546, 0.1816], ["Mg", "2a", 0.3284, 0.8595, 0.457], ["Mg", "2a", 0.3308, 0.8571, 0.9566], ["Mg", "2a", 0.332, 0.1928, 0.9598], ["Mg", "2a", 0.3398, 0.1927, 0.457], ["Mg", "2a", 0.34, 0.5248, 0.4626], ["Mg", "2a", 0.3425, 0.5256, 0.9591], ["F", "2a", 0.0921, 0.9197, 0.8741], ["F", "2a", 0.0983, 0.5852, 0.3849], ["F", "2a", 0.1001, 0.9241, 0.4261], ["F", "2a", 0.099, 0.2579, 0.9259], ["F", "2a", 0.1145, 0.2604, 0.3764], ["F", "2a", 0.1107, 0.5893, 0.9169], ["F", "2a", 0.1636, 0.7649, 0.4301], ["F", "2a", 0.171, 0.0999, 0.4024], ["F", "2a", 0.1717, 0.4335, 0.902], ["F", "2a", 0.1842, 0.0964, 0.9389], ["F", "2a", 0.2112, 0.4261, 0.4475], ["F", "2a", 0.2118, 0.7562, 0.9085], ["F", "2a", 0.2758, 0.1925, 0.6925], ["F", "2a", 0.279, 0.8585, 0.1944], ["F", "2a", 0.3314, 0.5489, 0.7088], ["F", "2a", 0.3445, 0.5051, 0.2107], ["F", "2a", 0.3773, 0.872, 0.718], ["F", "2a", 0.3754, 0.2067, 0.2176], ["F", "2a", 0.4212, 0.9727, 0.4537], ["F", "2a", 0.4269, 0.968, 0.0077], ["F", "2a", 0.4285, 0.3057, 0.9521], ["F", "2a", 0.4369, 0.6337, 0.4437], ["F", "2a", 0.4512, 0.2988, 0.5221], ["F", "2a", 0.4506, 0.6309, 0.0388]], "relaxed_in": "PBE", "starting_structure": "a measured one from the Crystallography Open Database", "before_relaxation": {"space_group": "P2_1", "cell": {"a": 7.493, "b": 16.925, "c": 7.825, "beta": 105.04}, "sites": [["Sr", "2a", 0.1619, 0, 0.1651], ["Sr", "2a", 0.1635, 0.6701, 0.6649], ["Sr", "2a", 0.1692, 0.3342, 0.6655], ["Sr", "2a", 0.1836, 0.6773, 0.1689], ["Sr", "2a", 0.2084, 0.0159, 0.6802], ["Sr", "2a", 0.2217, 0.3509, 0.1805], ["Mg", "2a", 0.329, 0.8571, 0.4579], ["Mg", "2a", 0.3296, 0.8553, 0.9568], ["Mg", "2a", 0.3317, 0.1908, 0.9597], ["Mg", "2a", 0.3367, 0.1904, 0.4568], ["Mg", "2a", 0.3366, 0.5228, 0.4621], ["Mg", "2a", 0.3408, 0.523, 0.9577], ["F", "2a", 0.0934, 0.9186, 0.8749], ["F", "2a", 0.0952, 0.5835, 0.3906], ["F", "2a", 0.0993, 0.922, 0.4246], ["F", "2a", 0.1006, 0.2561, 0.9221], ["F", "2a", 0.1079, 0.2565, 0.3804], ["F", "2a", 0.1103, 0.5874, 0.9095], ["F", "2a", 0.1631, 0.7637, 0.4274], ["F", "2a", 0.1717, 0.0972, 0.4035], ["F", "2a", 0.1715, 0.4314, 0.9036], ["F", "2a", 0.1778, 0.0958, 0.9344], ["F", "2a", 0.2035, 0.4248, 0.4416], ["F", "2a", 0.2036, 0.7564, 0.9114], ["F", "2a", 0.2838, 0.1893, 0.6962], ["F", "2a", 0.2872, 0.8586, 0.1963], ["F", "2a", 0.3337, 0.5418, 0.7102], ["F", "2a", 0.3437, 0.5101, 0.2099], ["F", "2a", 0.3753, 0.867, 0.719], ["F", "2a", 0.3776, 0.2042, 0.2174], ["F", "2a", 0.4252, 0.97, 0.4613], ["F", "2a", 0.4286, 0.966, 0.0008], ["F", "2a", 0.4302, 0.3029, 0.9537], ["F", "2a", 0.4351, 0.6329, 0.4534], ["F", "2a", 0.4467, 0.297, 0.5192], ["F", "2a", 0.4481, 0.6293, 0.0251]]}}, "values": {"volume_Å3_per_atom": 13.88, "density_g_per_cm3": 3.75, "formation_energy_eV_per_atom": -3.703, "band_gap_eV": 6.7, "least_direct_gap_eV": 6.7, "magnetic_order": "none"}, "measured": ["Measured at 298 K: a = 7.493 Å, b = 16.925 Å, c = 7.825 Å and β = 105.04° (Ishizawa et al., Acta Crystallographica C, 2001; COD 2012071). The relaxed volume is 4.3% larger. In the measured cell, the relaxed fractional coordinates put every atom within 0.16 Å of its measured place."], "notes_on_the_results": {"notes": ["Relaxed SrMgF₄: space group P2_1, 72 atoms in the primitive cell, 13.88 Å³ per atom, 3.75 g/cm³", "Neighbours: Sr1 and Sr3 have 9 F at 2.41 to 2.78 Å. Sr2 has 7 F at 2.40 to 2.62 Å [1 more F at 3.22 Å]. Sr4 has 9 F (7 at 2.46 to 2.64 and 2 at 3.09 to 3.11 Å) [1 more F at 3.24 Å]. Sr5 has 10 F at 2.49 to 3.35 Å [1 more F at 3.45 Å]. Sr6 has 10 F at 2.46 to 2.96 Å. Mg1, Mg2, Mg3, Mg4, Mg5 and Mg6 have 6 F at 1.94 to 2.07 Å [MgF₆ octahedron, angles 77 to 102°]. F1, F2, F3, F4, F5, F6, F7, F8 and F9 have 1 Mg at 2.02 to 2.07 Å and 3 Sr at 2.46 to 2.72 Å. F10 has 1 Mg at 1.98 Å and 3 Sr (1 at 2.46, 1 at 2.49 and 1 at 3.11 Å). F11 and F12 have 1 Mg at 1.94 Å and 2 Sr at 2.40 to 2.46 Å. F13 and F14 have 2 Mg at 2.01 to 2.04 Å (155 to 159° apart) and 2 Sr (1 at 2.57 to 2.58 and 1 at 3.05 to 3.09 Å). F15, F18, F22 and F24 have 2 Mg at 1.97 to 2.02 Å (138 to 158° apart) and 1 Sr at 2.50 to 2.76 Å. F16 has 2 Mg at 2.01 and 2.03 Å (160° apart) and 3 Sr (1 at 2.72, 1 at 3.24 and 1 at 3.35 Å). F17, F19, F20, F21 and F23 have 2 Mg at 1.95 to 2.07 Å (134 to 156° apart) and 2 Sr at 2.66 to 2.96 Å. The shortest Sr–Mg distance is 3.37 Å, Mg–Mg 3.72 Å and Sr–Sr 3.92 Å.", "Formation energy: −3.703 eV per atom, from fcc Sr (space group Fm-3m), hcp Mg (space group P6_3/mmc) and F₂ molecules.", "Magnetism: no moments survive from a start with parallel spins.", "Band gap (PBE): 6.70 eV, direct, at Γ."]}, "run_times": {"this_calculation": ["The learned potential PET-MAD, first guess at the structure, which DFT may not use (72 atoms): 14 s on 4 vCPUs (Intel Xeon).", "VASP, PBE single point, 2 runs (72 atoms): 17 min (6 k-points, spin-polarised, light settings) and 36 min (20 k-points) on 32 vCPUs (AMD EPYC).", "The learned potential PET-OMat, finite-difference Hessian to precondition DFT's relaxation (72 atoms): 33 s on 4 vCPUs (Intel Xeon).", "VASP, PBE relaxation (72 atoms, 6 k-points, 10 steps): 68 min on 32 vCPUs (AMD EPYC).", "VASP, PBE single point with band energies (72 atoms, 12 k-points, bands at 47 k-points): 2.0 h on 32 vCPUs (AMD EPYC).", "Together these used 128 vCPU-hours."]}}